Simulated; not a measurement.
{"formula": "ZrMnNiSi2", "space_group": "I-4m2", "property": "relaxed structure and formation energy", "method": {"name": "r²SCAN", "program": "dft", "known_error": "On magnetic metals in our tests, it missed measured formation enthalpies by 0.08 eV per atom and volumes by 2% on average. Its competing phases and elements may have used any of our builds. Put on one zero, their energies agreed within 0.13 meV per atom in nine of ten, but about one magnetic run in fifty ended in another state."}, "notes": ["A learned potential took the relaxation's first steps, and DFT finished it. No distortion of lower symmetry was looked for, except any that an order of spins or orbitals brings, so the crystal may be unstable against one.", "The hull is built from a list of measured and predicted phases of these elements, in the same method. Most of those were relaxed by a learned potential and then loosely by DFT, which in a few left the potential's cell as it was.", "In our tests the cohesive energies of 22 transition metals missed by 0.4 eV per atom on average, and a compound carries its elements' errors in proportion.", "The states at the Fermi level are averaged over about 0.1 eV.", "Our list of phases has no other structure of this formula, so none was compared.", "r²SCAN can give a metal moments that are too large, or that the real one lacks, and can choose the wrong order."], "caution": "Some of these results are doubtful; see the notes after them.", "structure": {"cell": {"a": 3.743, "c": 10.174}, "sites": [["Zr", "2a", 0, 0, 0], ["Mn", "2c", 0, 0.5, 0.25], ["Ni", "2d", 0, 0.5, 0.75], ["Si", "4e", 0, 0, 0.3865]], "relaxed_in": "r²SCAN", "before_relaxation": {"source": "a calculated one from the Open Quantum Materials Database", "space_group": "I-4m2", "cell": {"a": 3.751, "c": 9.998}, "sites": [["Zr", "2a", 0, 0, 0], ["Mn", "2c", 0, 0.5, 0.25], ["Ni", "2d", 0, 0.5, 0.75], ["Si", "4e", 0, 0, 0.3829]]}}, "values": {"formation_energy_eV_per_atom": -0.658, "energy_above_hull_meV_per_atom": 74, "cohesive_energy_eV_per_atom": 5.24, "band_gap_eV": 0.0, "states_at_fermi_level_per_eV_per_atom": 0.55, "unenhanced_sommerfeld_coefficient_mJ_per_K2_per_mol_of_atoms": 1.3, "density_g_per_cm3": 6.08, "volume_Å3_per_atom": 14.26, "magnetic_order": "antiferromagnetic", "kind_of_order_is_decided_in_this_method": true, "net_moment_μB_per_formula_unit": 0.0, "dimensions_of_bonding": 3, "is_polar": false, "nearest_neighbours_Å": {"Si–Si": 2.31, "Mn–Si": 2.33, "Ni–Si": 2.33, "Zr–Si": 2.89}, "neighbours": {"Zr": "8 Si at 2.89 Å, 4 Mn at 3.16 Å, 4 Ni at 3.16 Å and 4 Zr at 3.74 Å", "Mn": "4 Si at 2.33 Å, 4 Ni at 2.65 Å and 4 Zr at 3.16 Å [distorted cuboctahedron]", "Ni": "4 Si at 2.33 Å, 4 Mn at 2.65 Å and 4 Zr at 3.16 Å [distorted cuboctahedron]", "Si": "1 Si at 2.31 Å, 2 Mn at 2.33 Å, 2 Ni at 2.33 Å and 4 Zr at 2.89 Å"}, "shortest_distances_of_other_pairs_Å": {"Mn–Mn": 3.74, "Ni–Ni": 3.74}, "lowest_mixture_of_other_formulas": [{"formula": "Mn5Si3", "space_group": "P6_3/mcm", "share_of_atoms": 0.32, "formation_energy_eV_per_atom": -0.378, "structure_is_from": "the Materials Project"}, {"formula": "ZrNi2Si2", "space_group": "I4/mmm", "share_of_atoms": 0.3, "formation_energy_eV_per_atom": -0.844, "structure_is_from": "the Materials Project"}, {"formula": "Zr3Ni4Si4", "space_group": "Immm", "share_of_atoms": 0.22, "formation_energy_eV_per_atom": -0.913, "structure_is_from": "Alexandria"}, {"formula": "ZrSi", "space_group": "Cmcm", "share_of_atoms": 0.16, "formation_energy_eV_per_atom": -0.98, "structure_is_from": "the Materials Project"}], "energy_above_that_mixture_meV_per_atom": 74}, "notes_on_the_results": {"notes": ["The formation energy is relative to ω-Zr (lower in r²SCAN than its usual form), antiferromagnetic δ-Mn (lower in r²SCAN than its usual form), ferromagnetic fcc Ni and diamond Si.", "In its magnetic order, a distortion strains the crystal by up to 0.8% and shifts atoms by up to 0.03 Å, which is averaged out in the structure that is given."]}, "run_times": {"relaxation_and_ground_state": ["The learned potential PET-OMat, first guess at the structure, which DFT may not use (5 atoms): 9 s on 4 vCPUs (AMD EPYC).", "r²SCAN single point, 7 runs: from 8 s (5 atoms, 147 k-points, spin-polarised) to 24 s (5 atoms, 1,200 k-points, spin-polarised) on 4 vCPUs, summing to 1.7 min.", "r²SCAN single point, 4 runs (10 atoms, spin-polarised): from 10 s (400 k-points, light settings) to 21 s (768 k-points) on 16 vCPUs (AMD EPYC), summing to 63 s.", "r²SCAN relaxation, 4 runs (5 atoms): from 16 s (576 k-points, 3 steps) to 44 s (576 k-points, spin-polarised, 8 steps) on 4 vCPUs (Intel Xeon), summing to 1.8 min.", "r²SCAN relaxation (10 atoms, 288 k-points, spin-polarised, 6 steps): 22 s on 16 vCPUs (AMD EPYC).", "r²SCAN single point with band energies (10 atoms, 768 k-points, bands at 448 k-points, spin-polarised): 38 s on 16 vCPUs (AMD EPYC).", "Together these used 47 vCPU-minutes."]}}